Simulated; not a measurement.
{"formula": "Ba6Ge2O", "space_group": "P2_1/c", "property": "band gap", "method": {"name": "HSE06, without phonons or spin–orbit coupling, but for the values that name the coupling", "program": "dft"}, "notes": ["The change that spin–orbit coupling makes to the gap is from HSE06 made self-consistent with it.", "Coordinates of k are in the reciprocal axes of the conventional cell."], "values": {"band_gap_eV": 0.35, "gap_type": "direct", "valence_top_at": "zone-boundary point k = (0.5, 0, 0)", "conduction_bottom_at": "zone-boundary point k = (0.5, 0, 0)", "least_direct_gap_eV": 0.35, "band_gap_with_spin_orbit_eV": 0.35, "least_direct_gap_with_spin_orbit_eV": 0.35}, "structure": {"cell": {"a": 7.612, "b": 8.134, "c": 13.375, "beta": 124.53}, "sites": [["Ba", "4e", 0.1277, 0.2018, 0.4436], ["Ba", "4e", 0.2391, 0.6804, 0.4469], ["Ba", "4e", 0.3415, 0.0317, 0.2383], ["Ge", "4e", 0.2251, 0.0712, 0.7495], ["O", "2a", 0, 0, 0]], "relaxed_in": "r²SCAN", "starting_structure": "a calculated one from the Alexandria database"}, "ground_state": {"method": "r²SCAN", "program": "dft", "energy_above_hull_meV_per_atom": null, "band_gap_eV": 0.19, "magnetic_order": "none"}, "notes_on_the_results": {"on_the_method": {"known_error": "In our tests on 27 semiconductors to which it gave under 1 eV, HSE06 missed the measured gap by 0.2 eV on average."}}, "run_times": {"this_property": ["HSE06 single point with band energies, 3 runs (18 atoms, 18 k-points): from 40 s to 99 s (both of those: bands at 7 k-points) on 32 vCPUs (AMD EPYC), summing to 3.0 min.", "HSE06 single point with band energies, 3 runs (18 atoms, 8 k-points): from 34 s to 58 s (both of those: bands at 5 k-points) on 16 vCPUs (AMD EPYC), summing to 2.2 min.", "r²SCAN+SOC single point with band energies (18 atoms, 24 k-points, with a search for the band edges over many further k-points): 74 s on 16 vCPUs (AMD EPYC).", "HSE06+SOC single point with band energies, 3 runs (18 atoms, 8 k-points): from 2.7 min (bands at 1 k-point) to 3.9 min (bands at 5 k-points) on 32 vCPUs (AMD EPYC), summing to 10 min.", "Together these used 7.9 vCPU-hours."]}}